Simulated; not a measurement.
{"formula": "LiNbBr6", "space_group": "R-3", "property": "relaxed structure and formation energy", "method": {"name": "r²SCAN+rVV10", "program": "dft"}, "notes": ["A learned potential took the relaxation's first steps, and DFT finished it. No distortion of lower symmetry was looked for, except any that an order of spins or orbitals brings, so the crystal may be unstable against one.", "The hull is built from a list of measured and predicted phases of these elements, in the same method. Most of those were relaxed by a learned potential and then loosely by DFT, which in a few left the potential's cell as it was.", "In our tests the cohesive energies of 22 transition metals missed by 0.4 eV per atom on average, and a compound carries its elements' errors in proportion.", "The formation energy is relative to bcc Li, bcc Nb and solid Br₂.", "Our list of phases has no other structure of this formula, so none was compared.", "The gap of a halide in r²SCAN+rVV10 is typically 25 to 35% too narrow, by our tests."], "structure": {"cell": {"a": 6.512, "c": 17.845}, "sites": [["Li", "3a", 0, 0, 0], ["Nb", "3b", 0, 0, 0.5], ["Br", "18f", -0.0051, 0.3155, 0.581]], "relaxed_in": "r²SCAN+rVV10", "before_relaxation": {"source": "a calculated one from the Alexandria database", "space_group": "R-3", "cell": {"a": 6.78, "c": 18.093}, "sites": [["Li", "3a", 0, 0, 0], ["Nb", "3b", 0, 0, 0.5], ["Br", "18f", 0.0069, 0.3117, 0.5807]]}}, "values": {"formation_energy_eV_per_atom": -1.155, "energy_above_hull_meV_per_atom": 35, "cohesive_energy_eV_per_atom": 3.32, "band_gap_eV": 1.49, "gap_is_direct": false, "least_direct_gap_eV": 1.58, "density_g_per_cm3": 4.4, "volume_Å3_per_atom": 27.31, "magnetic_order": "none", "dimensions_of_bonding": 3, "is_polar": false, "nearest_neighbours_Å": {"Nb–Br": 2.53, "Li–Br": 2.72}, "neighbours": {"Li": "6 Br at 2.72 Å [LiBr₆ octahedron]", "Nb": "6 Br at 2.53 Å [NbBr₆ octahedron]", "Br": "1 Nb at 2.53 Å and 1 Li at 2.72 Å"}, "lowest_mixture_of_other_formulas": [{"formula": "NbBr5", "space_group": "Pnma", "share_of_atoms": 0.75, "formation_energy_eV_per_atom": -1.008, "structure_is_from": "the Materials Project"}, {"formula": "LiBr", "space_group": "Fm-3m", "share_of_atoms": 0.25, "formation_energy_eV_per_atom": -1.736, "structure_is_from": "the Materials Project"}], "energy_above_that_mixture_meV_per_atom": 35}, "notes_on_the_results": {"notes": ["Through its 6 Br, Li shares corners with 6 Nb. Through its 6 Br, Nb shares corners with 6 Li.", "No moments survive from a start with parallel spins.", "The band gap is indirect, from Γ to the zone-boundary point k = (0.5, 0, 0.5). The least direct gap lies at Γ. Here k is in the reciprocal axes of the conventional cell."], "on_the_method": {"known_error": "On compounds with a large volume per atom in our tests, it missed measured formation enthalpies by 0.06 eV per atom and volumes by 1.7% on average. Its competing phases and elements may have used any of our builds. Put on one zero, their energies agreed within 0.13 meV per atom in nine of ten, but about one magnetic run in fifty ended in another state."}}, "run_times": {"relaxation_and_ground_state": ["The learned potential PET-MAD, first guess at the structure, which DFT may not use (8 atoms): 13 s on 4 vCPUs (Intel Xeon).", "r²SCAN+rVV10 single point, 2 runs (8 atoms): 8 s (50 k-points, spin-polarised) and 13 s (6×6×6 k-mesh) on 4 vCPUs (Intel Xeon).", "r²SCAN+rVV10 relaxation (8 atoms, 50 k-points, 5 steps): 12 s on 4 vCPUs (Intel Xeon).", "r²SCAN+rVV10 single point with band energies, 3 runs (8 atoms, 50 k-points): from 8 s (bands at 25 k-points) to 14 s (bands at 68 k-points) on 4 vCPUs (Intel Xeon), summing to 33 s.", "Together these used 5.3 vCPU-minutes."]}}